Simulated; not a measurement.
{"material": "amorphous In₄₄Ga₂₈Zn₂₈ oxide", "nominal_atomic_percent": {"Ga": 11.86, "In": 18.64, "O": 57.63, "Zn": 11.86}, "how_its_cells_were_made": "The learned potential PET-MAD-S 1.6 cooled 6 melts of about 98 atoms (starting temperature 3100 to 3800 K) at 71 to 210 K/ps, with its pressure corrected to DFT's, to 45% of their starting temperature, and then to 300 K in a few ps. VASP, in r²SCAN+rVV10 without spin, then relaxed each glass's atoms and volume at 0 K. Springs kept the hot anions from pairing. So fast a quench leaves more disorder than a real glass has, and the composition may really crystallise or unmix.", "cell": "Number 2 of 6. One cell's values scatter about the glass's.", "atoms_in_the_cell": {"Ga": 11, "In": 19, "O": 57, "Zn": 12}, "structure": {"method": "A learned potential's quench, last relaxed in r²SCAN+rVV10 by our DFT code.", "cubic_cell_side_angstrom": 10.85, "positions_angstrom": {"Ga": [[10.18, 4.51, 5.99], [6.69, 10.61, 5.89], [6.37, 4.88, 0.19], [8.56, 0.49, 8.42], [10.69, 6.05, 3.35], [7.96, 0.53, 2.66], [7.97, 5.38, 8.04], [1.61, 10.59, 8.29], [1.99, 8.29, 0.26], [4.88, 10.42, 8.85], [9.26, 3.0, 3.65]], "In": [[6.68, 4.5, 5.17], [10.65, 8.99, 3.01], [2.81, 2.46, 9.49], [1.1, 1.7, 4.31], [6.56, 8.13, 8.3], [4.93, 7.37, 5.54], [9.76, 3.12, 9.21], [2.6, 10.07, 5.63], [7.79, 9.64, 0.13], [0.53, 3.45, 1.17], [0.77, 5.68, 9.23], [4.75, 9.61, 2.67], [10.12, 10.59, 5.77], [4.98, 1.53, 4.3], [5.94, 2.56, 8.18], [7.07, 7.13, 2.83], [0.0, 0.28, 0.47], [3.18, 7.89, 8.17], [8.97, 6.34, 0.26]], "O": [[2.62, 3.26, 0.56], [1.2, 7.31, 3.5], [1.72, 0.92, 6.54], [1.53, 0.8, 9.78], [8.13, 7.08, 7.4], [2.91, 8.1, 5.98], [6.77, 0.15, 4.02], [9.46, 7.1, 2.36], [2.01, 6.16, 7.63], [3.63, 5.54, 5.41], [0.97, 1.56, 2.06], [6.12, 3.11, 0.15], [4.7, 8.69, 9.53], [9.32, 8.95, 4.65], [10.08, 1.53, 7.83], [7.41, 5.55, 1.57], [5.78, 1.33, 6.39], [3.01, 2.36, 3.92], [5.43, 3.53, 3.97], [1.1, 3.54, 8.84], [9.86, 1.42, 4.39], [0.75, 3.48, 5.59], [4.89, 5.89, 0.07], [7.06, 0.54, 0.94], [5.99, 9.01, 6.41], [10.17, 7.12, 9.62], [9.25, 10.28, 1.9], [7.06, 6.55, 4.82], [8.07, 2.37, 2.49], [0.76, 9.3, 1.15], [10.52, 4.24, 2.93], [8.67, 4.0, 5.05], [2.69, 5.18, 2.53], [9.7, 4.71, 7.75], [1.71, 8.88, 9.37], [7.38, 7.73, 10.29], [4.46, 0.78, 2.07], [0.95, 10.35, 4.33], [9.44, 10.26, 9.76], [4.23, 10.43, 4.49], [4.08, 3.5, 8.23], [0.34, 9.61, 7.3], [8.31, 10.61, 6.75], [3.51, 8.42, 1.35], [2.07, 6.49, 10.69], [6.45, 8.77, 1.7], [4.85, 7.58, 3.48], [10.4, 4.74, 10.75], [3.41, 10.15, 7.73], [9.85, 2.13, 0.21], [7.8, 4.98, 9.8], [7.78, 2.07, 9.07], [4.62, 1.22, 9.58], [10.5, 6.19, 5.27], [4.95, 6.76, 7.6], [6.77, 10.25, 8.94], [6.7, 4.32, 7.21]], "Zn": [[7.89, 2.33, 0.45], [3.05, 7.03, 2.8], [1.74, 6.57, 5.6], [3.25, 5.16, 0.7], [8.77, 7.46, 5.65], [0.88, 2.48, 7.23], [3.54, 4.27, 3.96], [2.9, 1.85, 1.96], [5.25, 7.75, 0.3], [5.36, 1.41, 0.54], [3.76, 5.09, 7.31], [10.44, 8.74, 8.83]]}}, "density": {"method": "The volume that VASP's r²SCAN+rVV10 gave after the learned potential's quench.", "known_error": "It was 4% from the measured density (root mean square) in 45 oxide glasses and dense films.", "g_per_cm3": 6.04}, "thermal_conductivity": {"method": "Calculated by the harmonic theory of Allen and Feldman, in r²SCAN+rVV10 without spin, by our plane-wave PAW DFT code. That relaxed the cell's atoms again at its volume, to 0.003 eV/Å, and found its force constants by perturbation theory, at 500 eV and Γ. They were interpolated to 4×4×4 wavevectors, with the long-ranged forces of the Born charges. A mode's diffusivity sums its couplings to the others by the heat flux, and we gave that sum's delta function a Gaussian's standard deviation of 0.97 meV, which is four spacings of the lower half of the modes. The modes have Bose–Einstein statistics, and the structure is frozen at every temperature. Anharmonicity, the long free paths of sound waves, any electrons' heat and a film's interfaces are left out.", "known_error": "It usually reads low, and it failed its check on films. For about 55 bulk oxide glasses at room temperature, it gave a median 0.8 of the measured value, and 0.65 to 1.1 for eight in ten. About a quarter of those were measured as diffusivities, which we multiplied by our own heat capacities. For 19 oxide and nitride films the median was 0.8 too, but that range was 0.5 to 1.6, and it predicted the changes between one laboratory's films no better than assuming none. In–Zn and In–Ga–Zn oxides read 0.45 to 0.75, and no oxide of Hf or Zr could be checked. Other temperatures are nearly unchecked, and the cold values can be much lower still, as Si₃N₄'s was at 100 K.", "at_300_k_w_per_m_k": 0.761, "along_x_y_and_z_at_300_k_w_per_m_k": [0.739, 0.786, 0.757], "by_temperature_w_per_m_k": {"100 K": 0.447, "150 K": 0.578, "200 K": 0.663, "250 K": 0.721, "300 K": 0.761, "400 K": 0.809, "500 K": 0.835, "600 K": 0.85}}, "dielectric_response": {"method": "Perturbation theory in r²SCAN+rVV10 by our DFT code, on a shifted 2×2×2 mesh, with the ions' part from the harmonic modes at Γ. One soft mode can dominate that part in a cell.", "known_error": "These weren't themselves checked against measurements. In 356 oxide cells both constants were a median 2% above those of a method in VASP, whose static constant erred by about 25% against measured oxides. That one was 1.6 to 1.8 times too high for five of nine films with much La or Zr, and only 0.4 to 0.6 of the four highest measured constants, those of Nb₂O₅, SrTa₂O₆, LaLuO₃ and a bismuth borate.", "electronic_dielectric_constant": 4.16, "static_dielectric_constant": 14.2, "mean_born_charges_e": {"Ga": 2.88, "In": 3.23, "O": -2.07, "Zn": 2.1}}, "notes_on_the_results": {"remarks": ["1 of the 6 melts showed Bragg peaks at first, and ended amorphous only when cooled again, faster."]}, "run_times": ["r²SCAN+rVV10 relaxation, perturbation theory with a field and Allen–Feldman sums in our DFT code (99 atoms): 567 s on 16 vCPUs (AMD EPYC)."]}